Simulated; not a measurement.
{"formula": "VCr2Pd8", "space_group": "C2/m", "property": "plasma frequency and Fermi velocity", "method": {"name": "r²SCAN", "program": "The DFT code and BoltzTraP2 26.3.1", "known_error": "In our tests on 28 metals, its plasma frequencies missed the measured ones by 13% in the median and were mostly too high, most of all in the magnets Fe and FeSn, at 1.7 and 2.6 times the measured."}, "notes": ["BoltzTraP2 interpolated the bands from 7362 irreducible k-points. The sums over the Fermi surface are at 300 K, without spin–orbit coupling, averaged over magnetic domains. The plasma frequency is Drude's, unscreened. All electrons are taken to have one mean free path λ, which isn't calculated. Correlations that make electrons heavier are left out.", "These are the figures of the magnetic order that is given, and can change much with that order.", "The remaining notes are on the crystal's structure and ground state.", "r²SCAN puts the magnetic metals Cr, Fe and Co too low in energy beside many of their compounds, so one that has been made can seem unstable, most of all where that element is among its competing phases.", "A non-collinear magnetic order, of which none was calculated, may be lower.", "r²SCAN can give a metal moments that are too large, or that the real one lacks, and can choose the wrong order."], "caution": "Some of these results are doubtful; see the notes after them.", "structure": {"cell": {"a": 13.867, "b": 3.93, "c": 6.178, "beta": 106.36}, "sites": [["V", "2a", 0, 0, 0], ["Cr", "4i", 0.2753, 0, 0.356], ["Pd", "4i", 0.095, 0, 0.4499], ["Pd", "4i", 0.1794, 0, 0.9148], ["Pd", "4i", 0.3619, 0, 0.8143], ["Pd", "4i", 0.4557, 0, 0.2698]], "relaxed_in": "r²SCAN", "starting_structure": "a calculated one from the Alexandria database"}, "values": {"plasma_frequency_eV": 2.52, "rms_fermi_velocity_1e5_m_per_s": 2.06, "resistivity_times_mean_free_path_1e-16_ohm_m2": 17.9, "lowest_plasma_frequency_eV": 2.25, "highest_plasma_frequency_eV": 2.73, "resistivity_times_mean_free_path_along_best_axis_1e-16_ohm_m2": 15.6, "resistivity_times_mean_free_path_along_worst_axis_1e-16_ohm_m2": 21.8}, "ground_state": {"method": "r²SCAN", "program": "dft", "energy_above_hull_meV_per_atom": 17, "magnetic_order": "antiferromagnetic"}, "notes_on_the_results": {"notes": ["The plasma frequency is 2.73 eV along b, 2.55 at 21° from the normal to the ab plane and 2.25 along [10−1], with a root mean square of 2.52. On their own k-mesh, these sums have 0.84 states per eV and atom at the Fermi level.", "The resistivity times λ is 15.6 × 10⁻¹⁶ Ω m² along b, 17.4 at 21° from the normal to the ab plane and 21.8 along [10−1], with a harmonic mean of 17.9.", "These figures aren't quite converged: between the two densest k-meshes that were used, the lowest, the middle and the highest plasma frequency differ by 0.07, 0.08 and 0.11 eV, and their root mean square by 3%.", "The remaining notes are on the crystal's structure and ground state.", "In its magnetic order, a distortion shifts atoms by up to 0.02 Å, which is averaged out in the structure that is given."]}, "run_times": {"this_property": ["r²SCAN single point with band energies, 57 runs (22 atoms, 320 k-points, spin-polarised): from 1.8 min (bands at 169 k-points) to 5.4 min (bands at 224 k-points) on 16 vCPUs, summing to 3.3 h.", "BoltzTraP2, band interpolation and Boltzmann transport, 4 runs (22 atoms, 28 bands): from 4 s (122 irreducible k-points) to 28 s (2,466 irreducible k-points) on 4 vCPUs (Intel Xeon), summing to 45 s.", "BoltzTraP2, band interpolation and Boltzmann transport (22 atoms, 28 bands, 7,362 irreducible k-points): 1.9 min on 32 vCPUs (AMD EPYC).", "Together these used 54 vCPU-hours."]}}